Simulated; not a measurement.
{"formula": "SrRhO3", "space_group": "Pnma", "property": "magnetocrystalline anisotropy and orbital moments", "method": {"name": "r²SCAN with spin–orbit coupling, by second variation with a local stand-in for r²SCAN's exchange–correlation kernel in the spins' response", "program": "dft", "known_error": "On 20 ferromagnetic metals in our tests, given their measured structures and orders, it had the measured easy direction for 15 and the anisotropy constant within a factor of two for 10, but another order can reverse its sign."}, "notes": ["These values belong to the calculated collinear order, which may well not be the real one, and another order would have others.", "The finest k-mesh has 1,960 points, with 137 empty bands and a smearing of 0.1 eV.", "An element's sites are numbered as they come in the structure.", "The remaining notes are on the crystal's structure and ground state.", "Without a U, r²SCAN can turn an insulating oxide or halide with moments into a metal.", "r²SCAN can give a metal moments that are too large, or that the real one lacks, and can choose the wrong order."], "caution": "The crystal's structure or ground state is in some doubt; see the notes after the results.", "structure": {"cell": {"a": 5.564, "b": 7.85, "c": 5.554}, "sites": [["Sr", "4c", 0.0358, 0.25, 0.4942], ["Rh", "4a", 0, 0, 0], ["O", "4c", 0.489, 0.25, 0.5697], ["O", "8d", 0.2095, 0.5358, 0.7094]], "relaxed_in": "r²SCAN", "starting_structure": "a calculated one from the Materials Project"}, "values": {"anisotropy_constant_MJ_per_m3": null}, "ground_state": {"method": "r²SCAN", "program": "dft", "energy_above_hull_meV_per_atom": 19, "magnetic_order": "ferromagnetic"}, "notes_on_the_results": {"notes": ["None of the figures below is given as a value, since it is an oxide or a halide that comes out as a metal, which is often false and then spoils the anisotropy.", "Spin–orbit coupling is added to the collinear state by second variation. In r²SCAN the spin moments within atomic spheres are Rh 0.50, O1 0.13, O2 0.12 μB. The net spin moment gives μ₀M = 0.19 T.", "The easiest direction comes out as a. Spins along b cost 0.96 meV per magnetic atom more, and along c, the hardest, 1.32. The barrier between the first two is K = 2.55 MJ/m³, to within about 0.41 from the k-points and their smearing.", "Orbital moments within atomic spheres, in second variation, with the spins along a and then along b, and positive where parallel to the atom's spin: Rh 0.062 and 0.063; O1 0.002 and 0.016; O2 0.011 and 0.004 μB.", "The remaining notes are on the crystal's structure and ground state.", "The crystal lies 19 meV per atom above another structure of this formula, one built by analogy with a form of CaRhO₃, in space group Cmcm.", "The ground state leaves out spin–orbit coupling, which is strong on Rh, and can change or remove the moments, and with them the order and any gap."]}, "run_times": {"this_property": ["r²SCAN single point with force-theorem magnetic anisotropy, 2 runs (20 atoms, 245 k-points, spin-polarised): 58 s and 6.5 min (1,960-point k-mesh for the non-self-consistent bands) on 16 vCPUs (Intel Xeon).", "pymatgen, Ewald sums of magnetic dipoles: 1 s on 4 vCPUs (AMD EPYC).", "Together these used 2.0 vCPU-hours."]}}